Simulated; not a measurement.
{"formula": "K2ThNpO6", "space_group": "Fm-3m", "property": "band gap", "method": {"name": "HSE06, without phonons or spin–orbit coupling", "program": "dft", "known_error": "We have no test on such magnets, and in our tests on four magnetic dioxides of actinides HSE06 missed the measured gap by 0.3 eV on average."}, "notes": ["Whether the gap is direct is judged in the zone of the magnetic cell, which is twice as large as the crystal's primitive cell and folds its bands.", "Spin–orbit coupling, which is left out, splits a partly filled f shell, and may change this gap markedly.", "The remaining notes are on the crystal's structure and ground state.", "A partly filled 5f shell has several states in r²SCAN, and a calculation can end in one that is up to 0.1 eV per atom above the lowest, with another gap and another ranking of the magnetic orders.", "The ground state's moments on neptunium are the spins alone, without the orbital moments that spin–orbit coupling brings. The real moments on neptunium, and their order, may be quite different, or they may vanish.", "r²SCAN puts the filled 5f levels of neptunium too high and the empty ones too low, so the real gap may be much wider than r²SCAN's, as it was by 1.5 to 2 eV in our tests of three dioxides.", "r²SCAN can choose the wrong magnetic order, or give one to a crystal that really has none."], "structure": {"cell": {"a": 8.729}, "sites": [["K", "8c", 0.25, 0.25, 0.25], ["Th", "4a", 0, 0, 0], ["Np", "4b", 0.5, 0.5, 0.5], ["O", "24e", 0.2629, 0, 0]], "relaxed_in": "r²SCAN", "starting_structure": "a calculated one from the Alexandria database"}, "values": {"band_gap_eV": 3.9, "gap_type": "direct", "least_direct_gap_eV": 3.9, "band_gap_with_spin_orbit_eV": null}, "ground_state": {"method": "r²SCAN", "program": "dft", "energy_above_hull_meV_per_atom": 69, "band_gap_eV": 2.23, "band_gap_with_spin_orbit_eV": 1.91, "magnetic_order": "antiferromagnetic"}, "notes_on_the_results": {"notes": ["HSE06 with spin–orbit coupling isn't set up here for magnets. The change that the coupling makes in r²SCAN would leave a gap of 3.59 eV, but what it does to this partly filled shell there needn't hold in HSE06."]}, "run_times": {"this_property": ["HSE06 single point with band energies, 2 runs (20 atoms, 25 k-points, bands at 4 k-points, spin-polarised): 3.4 to 7.3 min each on 16 vCPUs (Intel Xeon).", "PBEsol+U single point, 2 runs (20 atoms, 16 k-points, spin-polarised): 13 to 17 s each on 4 vCPUs (Intel Xeon).", "PBEsol+U search for the lowest filling of the orbitals (20 atoms, 16 k-points, spin-polarised, light settings): 60 s on 4 vCPUs (Intel Xeon).", "Together these used 3.0 vCPU-hours."]}}